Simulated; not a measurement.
{"formula": "Ba6RhS", "space_group": "R-3", "property": "magnetic ground state among collinear orders", "method": {"name": "r²SCAN", "program": "dft", "known_error": "On metals with no moment on V to Ni or in an f shell in our tests, it told rightly whether a magnet has a net moment or is an antiferromagnet in 4 of 7, gave moments to 7 of 18 that have no magnetic order, and made weak magnets' moments several times too large. Its competing phases and elements may have used any of our builds. Put on one zero, their energies agreed within 0.13 meV per atom in nine of ten, but about one magnetic run in fifty ended in another state."}, "notes": ["The moments are spins alone, and a site's is that within a sphere whose radius is about 0.4 of its atom's shortest bond.", "r²SCAN can give a metal moments that are too large, or that the real one lacks, and can choose the wrong order."], "caution": "Some of these results are doubtful; see the notes after them.", "values": {"magnetic_order": "ferromagnetic", "kind_of_order_is_decided_in_this_method": true, "net_moment_μB_per_formula_unit": 0.8, "magnetisation_T": 0.024, "site_moments_μB": {"Rh": 0.17}, "spin_polarisation_at_fermi_level_percent": -53, "list_of_orders": [{"order": "parallel spins", "energy_meV_per_magnetic_atom": 0}, {"order": "no moments", "energy_meV_per_magnetic_atom": 79}]}, "structure": {"cell": {"a": 7.816, "c": 22.491}, "sites": [["Ba", "18f", 0.0042, 0.352, 0.7473], ["Rh", "3a", 0, 0, 0], ["S", "3b", 0, 0, 0.5]], "relaxed_in": "r²SCAN", "starting_structure": "a calculated one from the Alexandria database"}, "ground_state": {"method": "r²SCAN", "program": "dft", "energy_above_hull_meV_per_atom": 90}, "notes_on_the_results": {"notes": ["By their coarse meshes of k-points, the list's energies can be several meV off.", "The polarisation is averaged over about 0.1 eV, and is negative since it favours the minority spin.", "This is the lowest state found from six collinear starts. The list's distances and energies, per Rh, are from rougher runs with fewer k-points, on the structure relaxed from parallel spins. With the two compared states relaxed and with the full k-points, the best other state lies 65 meV per Rh higher. Most of the moment lies outside the spheres of the atoms that count as magnetic, so these energies aren't couplings between those atoms' spins."]}}